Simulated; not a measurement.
{"formula": "Ta2CrB2", "space_group": "P4/mbm", "property": "Seebeck coefficient against doping and temperature", "of": {"carriers": "electrons"}, "method": {"name": "Boltzmann equation at a constant relaxation time, on HSE06's bands with spin–orbit coupling, as our own script fitted them to its levels and r²SCAN's", "program": "The DFT code and BoltzTraP2 26.3.1", "known_error": "In our tests on five undoped semimetals at 300 K, it had the wrong sign in two, and missed the measured coefficients by 8 to 79 μV/K, while it gave another, Fe₂VAl, a false gap of about 1 eV. In later tests with the DFT code on ScAs and WSi₂, whose bands overlap by over 1 eV, it had the right signs, and missed their small coefficients by up to 7 μV/K. Our only test on a doped crystal whose bands overlap by over 0.1 eV in r²SCAN was Cu₃SbSe₄, which is really a semiconductor, and there it missed measured coefficients by up to 370 μV/K."}, "notes": ["BoltzTraP2 interpolated the bands from 733 k-points that symmetry leaves distinct, and misses further points near the edges by about 13 meV.", "Each mass is that of one parabolic band with as many electrons and the same conductivity or Seebeck coefficient. Those are of the electrons alone, and count the undoped crystal's own among them.", "The values without an axis are for grains of all orientations side by side.", "While one sign of carrier conducts, the coefficient depends on how the relaxation time changes with energy, and not on its length. The second set of values has scattering in proportion to the density of states, which in doped crystals missed measurements by more, nearly always falling short, and sometimes had the wrong sign. Among undoped semimetals it had the measured sign in CoSi, NbP, NbAs, TaAs and ScAs, but on r²SCAN's bands not in Fe₂VAl.", "Doping only moves the Fermi level in the static crystal's bands, which is crude at 10²¹ per cm³. Phonon drag and polarons are left out, and whether the crystal can be so doped or so heated isn't calculated."], "caution": "Some of these results are doubtful; see the notes after them.", "values": {"seebeck_coefficient_microvolt_per_K": null}, "structure": {"cell": {"a": 5.916, "c": 3.223}, "sites": [["Ta", "4g", 0.1808, 0.6808, 0], ["Cr", "2b", 0, 0, 0.5], ["B", "4h", 0.3889, 0.8889, 0.5]], "relaxed_in": "r²SCAN", "starting_structure": "a calculated one from the Materials Project"}, "ground_state": {"method": "r²SCAN", "program": "dft", "energy_above_hull_meV_per_atom": 0, "magnetic_order": "none"}, "notes_on_the_results": {"notes": ["The fit to HSE06's levels misses by more than our check allows. The interpolation misses further points near the edges by about 13 meV, which is more than our check allows. So the figures are only a guide, and aren't counted as this crystal's values.", "The bands are r²SCAN's, corrected by a fit to HSE06's own levels at 69 k-points. Near the edges the fit misses a point that is left out of it by about 85 meV, on average.", "The bands have an overlap of 0.59 eV, against an overlap of 0.46 eV in r²SCAN with spin–orbit coupling. A narrow gap or an overlap can change much with the method, and these results with it. HSE06 was made self-consistent on a thin k-mesh, which can widen a narrow gap by about 0.05 eV.", "Within 0.3 eV of their bottom, the conduction bands have minima at Γ (one valley) and at a point near k = (0.32, 0.32, 0) (4 valleys, 0.18 eV higher). Here k is in the reciprocal axes of the conventional cell. Near the valence band's top the fit misses one of HSE06's own levels by 168 meV. Near the conduction band's bottom the fit misses one of HSE06's own levels by 30 meV, so a valley there may be only the fit's, and the electrons' masses and coefficients may be well off. Valleys with a barrier of under 15 meV between them count as one.", "If the real crystal has a gap, even HSE06 may leave it too narrow or closed, since the structure was relaxed without one, which can move the bonds that set it.", "The undoped crystal's own electrons and holes change the coefficient by 10 μV/K or more up to 10²¹ per cm³ at 300 K, up to 10²¹ at 600 K and up to 10²¹ at 900 K, and the second set's often at heavier doping and lower temperature too. Those values, of which some even have their sign reversed, hang on the overlap, and on giving electrons and holes the same relaxation time.", "The undoped values hang on the overlap, and the coefficient above all on the assumption that electrons and holes have the same relaxation time. At 300, 600 and 900 K the two sets disagree even in its sign, so the bands alone don't settle it.", "The highest power factor is sought among the dopings of 10¹⁷ to 10²¹ per cm³ that give the coefficient the carriers' own sign, and leave the Fermi level within 0.5 eV of the overlap. At 300, 600 and 900 K it is still rising at one of those limits. At 300, 600 and 900 K its coefficient is under 100 μV/K in size, so the carriers' own conduction of heat would leave a poor thermoelectric."]}, "run_times": {"this_property": ["r²SCAN+SOC single point with band energies, 11 runs (10 atoms, 448 k-points): from 13 s (bands at 9 k-points) to 35 s (bands at 126 k-points) on 16 vCPUs (AMD EPYC), summing to 4.0 min.", "Gaussian-process model of a hybrid's correction to the bands, 5 runs: 2 to 3 s each on 4 vCPUs (Intel Xeon), summing to 12 s.", "HSE06+SOC single point with band energies, 4 runs (10 atoms, 45 k-points, light settings): from 5.4 min to 9.6 min (both of those: bands at 14 k-points) on 16 vCPUs (AMD EPYC), summing to 27 min.", "BoltzTraP2, band interpolation and Boltzmann transport (10 atoms, 9 bands, 733 irreducible k-points): 23 s on 4 vCPUs (Intel Xeon).", "BoltzTraP2, band interpolation and search for valleys (10 atoms, 9 bands, 733 irreducible k-points): 20 s on 4 vCPUs (Intel Xeon).", "Together these used 8.3 vCPU-hours."]}}